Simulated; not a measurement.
{"formula": "Zr3Ta2Ga3", "space_group": "P6_3/mcm", "property": "Bader charges", "method": {"name": "r²SCAN, with Bader's analysis of the density", "program": "our DFT code", "known_error": "In our tests on over 100 crystals, our DFT code's and VASP's mean charges of an element differed by 0.01 e in the median, and by about 0.3 e at most, in perchlorates, where our DFT code's match a calculation with all the electrons."}, "notes": ["A Bader charge is not an oxidation state: in a salt it's usually smaller, and in an alloy it also counts how the atoms share the space.", "Our own script averages the atoms' charges, and gives any maximum of the density on a bond between two like atoms of a non-metal or metalloid to those atoms.", "Electrons between the atoms, as in an electride, count as an atom's unless the density has a maximum there.", "The values leave out spin–orbit coupling."], "structure": {"cell": {"a": 7.955, "c": 5.477}, "sites": [["Zr", "6g", 0.2491, 0, 0.25], ["Ta", "4d", "1/3", "2/3", 0], ["Ga", "6g", 0.6032, 0, 0.25]], "relaxed_in": "r²SCAN", "starting_structure": "a calculated one from the Open Quantum Materials Database"}, "values": {"mean_charges_e": {"Zr": 1.17, "Ta": 0.41, "Ga": -1.45}, "mean_basin_volumes_Å3": {"Zr": 17.3, "Ta": 17.9, "Ga": 20.8}}, "ground_state": {"method": "r²SCAN", "program": "our DFT code", "energy_above_hull_meV_per_atom": 3, "magnetic_order": "none"}, "run_times": {"this_property": ["Our DFT code, r²SCAN single point with Bader charges (16 atoms, 441 k-points): 59 s on 4 vCPUs (AMD EPYC)."]}}